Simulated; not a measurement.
{"formula": "Sr3Mg2Sb4", "space_group": "C2/m", "property": "Mössbauer parameters", "of": {"nucleus": "121Sb"}, "method": {"name": "r²SCAN+rVV10", "program": "dft", "known_error": "In our tests its isomer shifts missed 16 measured ones by 0.5 mm/s on average, and its quadrupole couplings missed 83 measured ones of various elements, three of them Sb's, by 10% in the median."}, "notes": ["The parameters are for atoms at rest. Velocities are for the γ ray of 37.13 keV. The coupling is eQVzz, for the ground level's tabulated quadrupole moment Q of −543 mb (Stone, IAEA, INDC(NDS)-0833, 2021). A site's number counts its element's sites in the structure's order.", "The isomer shift is against InSb, from the density at the nucleus by a straight line that is fitted to the measured shifts of 16 sites. In our tests that line put InSb itself at +0.47 mm/s, and not at zero. How well it ranks similar crystals hasn't been tested.", "Spin–orbit coupling is left out, which can move the gradients at and beside Sb. In our tests it moved some heavy elements' by next to nothing, and Bi's in Bi₂Se₃ by over half."], "structure": {"cell": {"a": 17.245, "b": 4.707, "c": 7.59, "beta": 112.28}, "sites": [["Sr", "2a", 0, 0, 0], ["Sr", "4i", 0.1392, 0, 0.5688], ["Mg", "4i", 0.3237, 0, 0.0199], ["Sb", "4i", 0.2094, 0, 0.2108], ["Sb", "4i", 0.4942, 0, 0.3075]], "relaxed_in": "r²SCAN+rVV10", "starting_structure": "a calculated one, made by putting other elements into a structure from the Materials Project or the Crystallography Open Database and relaxing it with the learned potential PET-OMat"}, "values": {"sites": {"Sb1": {"isomer_shift_mm_per_s": 1.29, "quadrupole_coupling_mm_per_s": 1.57, "Vzz_1e21_V_per_m2": -3.58, "asymmetry": 0.45, "Vzz_axis": "at 43° to its shortest bond (to Mg)"}, "Sb2": {"isomer_shift_mm_per_s": 0.69, "quadrupole_coupling_mm_per_s": -18.72, "Vzz_1e21_V_per_m2": 42.7, "asymmetry": 0.15, "Vzz_axis": "along c (towards a neighbouring Sb)"}}, "mean_isomer_shift_mm_per_s": 0.99}, "ground_state": {"method": "r²SCAN+rVV10", "program": "dft", "energy_above_hull_meV_per_atom": 27, "magnetic_order": "none"}, "notes_on_the_results": {"notes": ["By Löwdin's projections, Sb1's valence shell holds 1.60 s and 4.45 p electrons, of which the p orbital along the axis of Vzz holds 1.48 electrons, and the two across it 1.48 each on average; Sb2's valence shell holds 1.55 s and 3.90 p electrons, of which the p orbital along the axis of Vzz holds 0.97 electrons, and the two across it 1.46 each on average. These counts move charge from anions to cations, so they compare only between sites with like neighbours, and to about 0.03 electron. In our tests such counts followed large changes of a gradient, but not always those of about 10%. In a few test crystals an s electron was worth about −19 mm/s of shift, and a p electron +1."]}, "run_times": {"this_property": ["r²SCAN+rVV10 single point with electric field gradients, 2 runs (9 atoms): 18 s (648 k-points) and 37 s (1,536 k-points) on 16 vCPUs (AMD EPYC).", "r²SCAN+rVV10 single point (9 atoms, 392 k-points): 18 s on 16 vCPUs (AMD EPYC).", "Together these used 19 vCPU-minutes."]}}